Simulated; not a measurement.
{"formula": "Ca2Au3", "space_group": "P4/mbm", "property": "relaxed structure and formation energy", "method": {"name": "r²SCAN", "program": "dft", "known_error": "On alloys and other crystals with few anions or none in our tests, it missed measured formation enthalpies by 0.05 eV per atom and volumes by 1.5% on average. Its competing phases and elements may have used any of our builds. Put on one zero, their energies agreed within 0.13 meV per atom in nine of ten, but about one magnetic run in fifty ended in another state."}, "notes": ["A learned potential took the relaxation's first steps, and DFT finished it. No distortion of lower symmetry was looked for, except any that an order of spins or orbitals brings, so the crystal may be unstable against one.", "The values with spin–orbit coupling rest on a further run, with no atom moved. All the others leave it out.", "The hull is built from a list of measured and predicted phases of these elements, in the same method. Most of those were relaxed by a learned potential and then loosely by DFT, which in a few left the potential's cell as it was.", "In our tests the cohesive energies of 22 transition metals missed by 0.4 eV per atom on average, and a compound carries its elements' errors in proportion.", "The states at the Fermi level are averaged over about 0.1 eV.", "A label such as Au1 counts that element's sites, in the structure's order.", "The formation energy is relative to fcc Ca and fcc Au."], "caution": "Some of these results are doubtful; see the notes after them.", "structure": {"cell": {"a": 7.676, "c": 3.938}, "sites": [["Ca", "4g", 0.1743, 0.6743, 0], ["Au", "2b", 0, 0, 0.5], ["Au", "4h", 0.3715, 0.8715, 0.5]], "relaxed_in": "r²SCAN", "before_relaxation": {"source": "a calculated one from the Open Quantum Materials Database", "space_group": "P4/mbm", "cell": {"a": 7.702, "c": 3.972}, "sites": [["Ca", "4g", 0.1737, 0.6737, 0], ["Au", "2b", 0, 0, 0.5], ["Au", "4h", 0.3711, 0.8711, 0.5]]}}, "values": {"formation_energy_eV_per_atom": -0.781, "energy_above_hull_meV_per_atom": 30, "cohesive_energy_eV_per_atom": 3.67, "band_gap_eV": 0.0, "states_at_fermi_level_per_eV_per_atom": 0.33, "unenhanced_sommerfeld_coefficient_mJ_per_K2_per_mol_of_atoms": 0.77, "density_g_per_cm3": 9.61, "volume_Å3_per_atom": 23.2, "magnetic_order": "none", "formation_energy_with_spin_orbit_eV_per_atom": -0.773, "band_gap_with_spin_orbit_eV": 0.0, "states_at_fermi_level_with_spin_orbit_per_eV_per_atom": 0.35, "dimensions_of_bonding": 3, "is_polar": false, "nearest_neighbours_Å": {"Au–Au": 2.79, "Ca–Au": 2.91}, "neighbours": {"Ca": "10 Au (2 at 2.91, 4 at 3.07 and 4 at 3.45 Å)", "Au1": "4 Au at 3.02 Å and 8 Ca at 3.45 Å", "Au2": "3 Au (1 at 2.79 and 2 at 3.02 Å) and 6 Ca (2 at 2.91 and 4 at 3.07 Å)"}, "shortest_distances_of_other_pairs_Å": {"Ca–Ca": 3.78}, "lowest_mixture_of_other_formulas": [{"formula": "Ca7Au10", "space_group": "Cmce", "share_of_atoms": 0.68, "formation_energy_eV_per_atom": -0.817, "structure_is_by_analogy": true}, {"formula": "Ca3Au5", "space_group": "P-62m", "share_of_atoms": 0.32, "formation_energy_eV_per_atom": -0.8, "structure_is_from": "Alexandria"}], "energy_above_that_mixture_meV_per_atom": 30}, "notes_on_the_results": {"notes": ["In a separate calculation of its elastic constants at 0 K, a strain lowered the structure's energy, so it came out mechanically unstable. These values are for it undistorted.", "Another structure of this formula, one from Alexandria in space group Immm, lies 18 meV per atom below the crystal. That structure has a formation energy of −0.799 eV per atom and 23.1 Å³ per atom, and is listed with 5 atoms in its primitive cell. On its own mesh of k-points, that structure's gap is zero in r²SCAN.", "No lower state came from starting with parallel spins."]}, "run_times": {"relaxation_and_ground_state": ["The learned potential PET-MAD, first guess at the structure, which DFT may not use (10 atoms): 13 s on 4 vCPUs (AMD EPYC).", "r²SCAN single point, 5 runs (10 atoms): from 9 s (54 k-points, spin-polarised) to 41 s (400 k-points) on 4 vCPUs (Intel Xeon), summing to 2.2 min.", "r²SCAN relaxation (10 atoms, 160 k-points, 4 steps): 15 s on 4 vCPUs (Intel Xeon).", "r²SCAN relaxation (10 atoms, 400 k-points, 5 steps): 10 s on 16 vCPUs (AMD EPYC).", "r²SCAN single point with band energies (10 atoms, 180 k-points, bands at 118 k-points): 11 s on 16 vCPUs (AMD EPYC).", "r²SCAN single point with density of states (10 atoms, 108 k-points, 864-point k-mesh for the density of states): 54 s on 4 vCPUs (Intel Xeon).", "r²SCAN+SOC single point with density of states (10 atoms, 108 k-points, 864-point k-mesh for the density of states): 21 s on 16 vCPUs (AMD EPYC).", "Together these used 26 vCPU-minutes."]}}